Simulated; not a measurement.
{"material": "amorphous SiO₂/largely crystalline HfO₂ with an oxide layer of 50% In and 50% Nb", "family": "dipole layers between amorphous silica and largely crystalline hafnia", "design": {"dopant": "Nb", "codopant": "In", "share": 50}, "added_cations_1e14_per_cm2": {"In": 3.63, "Nb": 3.63}, "method": "Learned potentials made this structure. NEP89 quenched the two films, and PET-MAD relaxed them, and then, with every mass set to 25 u, melted the middle of the stack at 5000 K, held it at 3200 K for 4.5 ps, cooled it to 1400 K in 9 ps and then to 100 K, and relaxed it. r²SCAN at 500 eV (PAW, Γ point, dipole correction) then relaxed it for up to 12 steps, towards 0.12 eV/Å. Atoms tagged 0 stayed where the potentials put them, and those tagged 2 moved as one body. The undoped stacks' and crystalline oxides' values were calculated beforehand in the DFT code, with the same PAW files. A threshold shift is the vacuum step of a blank, which is the same stack with a layer of HfO₂, less this stack's.", "check_against_measurements": "This method missed its check: for six elements, differences between mean shifts were 0.32 V off, where 0.25 was allowed and predicting no change gives 0.44. That supports a large change's direction, and not its size. The other quantities are unchecked. No measured shift was compared for In. No measured shift was compared for Nb.", "limits": "There is no silicon channel, gate metal or fixed charge, and the layer was put at the interface by hand. The potentials have no explicit long-range electrostatics. PET-MAD's energies favour large dipoles more than r²SCAN's do, so it probably exaggerates differences between layers. The slab's free faces can set its gap. The melt's height is fixed by an assumed volume for each oxide, which the added thickness mostly repeats.", "note": "This is one small glass. Its step scatters from glass to glass by 0.6 to 1.2 V, depending on the layer, so only the mean of many is a prediction. A state's shares are as the DFT code divides it among the atoms, and another division would give other shares.", "zero_of_the_shifts": "The blank only adds HfO₂ to HfO₂, which should shift nothing, yet its vacuum step lies 0.26 ± 0.05 V from that of the stack with no layer, for an unknown cause. So the zero of these shifts is unsure by about that much, and those from the blank were mostly more negative than the measured ones. This layer's mean shift is negative from the blank and positive from the stack with no layer, so the calculation doesn't show which way it moves a threshold.", "threshold_shift_of_all_cells_V": {"mean": -0.036, "standard_error": 0.068, "cells": 126, "mean_from_the_stack_with_no_layer": 0.229}, "r2SCAN": {"vacuum_step_hafnia_less_silica_eV": -1.735, "slab_gap_eV": 3.366, "highest_filled_state_shares": {"Si": 0.0, "O": 0.93, "Hf": 0.05, "Nb": 0.0, "In": 0.01}, "lowest_empty_state_shares": {"Si": 0.01, "O": 0.32, "Hf": 0.02, "Nb": 0.65, "In": 0.0}, "threshold_shift_V": -0.048, "largest_force_left_eV_per_angstrom": 0.07, "dopants": {"In": {"effective_coordination_number": 4.83, "oxygen_bond_angstrom": 2.116, "share_of_its_oxygens_on_Si": 0.32, "share_of_its_oxygens_on_Hf": 0.53}, "Nb": {"effective_coordination_number": 4.31, "oxygen_bond_angstrom": 1.898, "share_of_its_oxygens_on_Si": 0.29, "share_of_its_oxygens_on_Hf": 0.53}}, "Si_O_Si_bridges": 40, "oxygens_on_one_Si": 16, "O_O_bonds": 0}, "structure_from_the_learned_potentials": {"cell_angstrom": [10.5, 10.5, 30.0], "elements": "Si Si Si O O Si O Si O O O O O Si O Si O Si O O O Si O O Si O O O O O Si Si Si O Si Si O Si O O O O Si O Si O O O O O Si Si O O O Si Si O O O Si O O Si O O O O O O O O O O Hf O Hf Hf Hf O O Hf O O O O O O Hf Hf O Hf Hf O O Hf Hf O O Hf Hf Hf O O O Hf O Hf O Hf Hf O O O O O Hf O O Hf O O O O O O O O O O Hf O O O O O Hf O O Hf O O O Hf Nb Nb O In O O O O O O In O Nb O O O O In Nb O O O In O", "tags": "011111111000010101011101111100100011001111100111110000000001000010010111211122221121122112212122121221212111221211121122111121211211222121222221111111111111111111111111", "positions_angstrom": [[6.223, 4.49, 6.773], [6.118, 4.368, 9.869], [8.412, 2.66, 10.61], [0.297, 1.14, 13.113], [9.126, 7.097, 13.274], [1.73, 5.677, 10.896], [0.891, 5.086, 9.621], [7.135, 3.938, 16.398], [8.132, 5.191, 15.976], [4.187, 0.811, 6.122], [7.568, 8.087, 6.224], [6.368, 3.982, 8.301], [7.666, 4.291, 6.025], [4.882, 9.92, 11.74], [9.73, 7.758, 7.705], [0.166, 10.072, 12.791], [4.166, 2.169, 8.317], [7.587, 0.403, 12.492], [9.373, 4.705, 7.96], [8.22, 1.853, 11.978], [9.019, 9.632, 12.428], [9.282, 10.147, 16.992], [4.89, 8.663, 6.578], [7.814, 2.517, 16.067], [8.837, 7.935, 11.951], [5.79, 5.923, 10.154], [7.515, 7.602, 11.153], [7.145, 10.39, 10.948], [3.679, 10.112, 8.416], [10.27, 10.38, 7.433], [7.514, 0.21, 9.421], [9.988, 9.17, 8.447], [6.169, 7.696, 7.033], [6.127, 0.39, 8.598], [6.193, 7.49, 10.222], [3.792, 3.814, 11.587], [9.416, 6.224, 5.676], [9.2, 7.764, 6.17], [9.931, 3.226, 10.394], [3.236, 5.161, 10.866], [9.466, 6.253, 18.527], [10.039, 7.79, 10.872], [0.977, 8.512, 10.572], [8.571, 9.499, 9.124], [10.389, 3.931, 8.972], [5.166, 8.539, 10.891], [8.226, 1.666, 9.337], [7.516, 3.988, 10.589], [1.978, 7.301, 10.883], [6.097, 6.933, 13.599], [9.216, 4.729, 6.329], [3.746, 9.859, 6.796], [6.428, 7.874, 8.657], [5.076, 3.48, 6.168], [2.205, 9.547, 6.255], [0.645, 10.102, 6.1], [0.906, 2.618, 6.43], [0.977, 9.071, 9.067], [0.717, 1.18, 5.628], [5.003, 3.416, 10.568], [3.995, 2.358, 6.696], [5.842, 6.102, 6.735], [2.51, 2.918, 6.304], [4.596, 0.791, 9.079], [4.515, 0.639, 10.681], [0.59, 2.769, 8.05], [10.373, 3.712, 5.753], [0.99, 9.88, 11.415], [10.183, 8.895, 5.404], [10.009, 0.614, 15.946], [0.784, 8.981, 13.798], [2.413, 2.88, 11.624], [9.673, 4.627, 22.773], [3.816, 8.171, 20.387], [9.565, 10.374, 20.355], [3.546, 9.61, 12.545], [0.924, 0.492, 23.066], [6.172, 8.4, 24.163], [2.668, 3.154, 24.166], [6.172, 9.874, 22.774], [4.139, 0.752, 20.935], [9.9, 6.889, 20.399], [6.172, 1.902, 22.581], [8.684, 8.562, 20.396], [2.616, 0.278, 18.702], [4.42, 1.857, 24.538], [0.922, 1.862, 24.538], [9.886, 3.547, 13.818], [3.471, 3.045, 20.915], [9.672, 3.156, 24.166], [2.674, 9.877, 22.78], [5.833, 8.732, 17.451], [6.169, 3.152, 24.165], [9.839, 8.609, 16.913], [0.922, 7.11, 24.539], [9.675, 8.405, 24.167], [2.581, 9.795, 20.319], [2.673, 1.904, 22.58], [5.976, 10.463, 12.928], [4.422, 0.49, 23.065], [4.42, 5.738, 23.059], [3.563, 0.858, 17.057], [6.175, 7.15, 22.576], [2.896, 5.047, 16.048], [7.918, 1.857, 24.537], [6.446, 0.538, 15.373], [2.414, 0.146, 15.729], [2.668, 6.61, 20.053], [7.923, 7.107, 24.532], [0.922, 5.743, 23.063], [6.751, 7.817, 20.604], [0.918, 4.304, 24.592], [4.319, 4.017, 13.069], [7.86, 0.712, 20.87], [5.929, 4.387, 15.375], [4.421, 4.298, 24.587], [9.782, 2.501, 15.522], [0.923, 0.366, 20.987], [9.678, 1.906, 22.582], [2.673, 8.402, 24.165], [1.725, 6.368, 18.108], [5.195, 2.972, 19.909], [2.473, 7.45, 15.07], [3.865, 5.508, 18.463], [7.92, 4.3, 24.588], [5.443, 0.436, 17.753], [9.675, 9.877, 22.779], [0.106, 6.204, 15.723], [3.784, 8.397, 17.637], [6.171, 4.624, 22.773], [1.912, 4.147, 17.686], [4.899, 1.733, 15.396], [4.424, 7.105, 24.532], [2.671, 7.154, 22.579], [9.683, 7.156, 22.58], [1.09, 8.23, 20.132], [7.921, 5.739, 23.061], [0.98, 5.755, 20.937], [2.669, 4.626, 22.777], [7.922, 0.488, 23.066], [4.424, 9.547, 24.59], [7.921, 9.549, 24.591], [0.924, 9.552, 24.596], [5.539, 4.944, 19.235], [6.445, 6.343, 15.165], [9.27, 6.808, 16.783], [7.658, 10.11, 16.808], [0.626, 6.823, 13.825], [5.275, 9.437, 15.597], [0.235, 3.449, 16.939], [1.075, 5.267, 12.384], [1.895, 2.94, 14.384], [6.689, 4.047, 17.918], [4.199, 5.232, 20.942], [5.98, 0.916, 19.799], [3.187, 2.785, 17.118], [3.074, 6.858, 16.757], [7.977, 6.127, 20.93], [6.277, 9.338, 19.429], [7.456, 7.584, 16.361], [6.217, 6.851, 18.986], [3.02, 9.349, 14.401], [0.946, 2.975, 12.892], [5.037, 6.784, 16.319], [2.182, 3.505, 19.624], [7.934, 0.686, 14.083], [3.93, 3.502, 14.984], [9.614, 0.2, 18.482]]}, "structure_after_r2SCAN": {"cell_angstrom": [10.5, 10.5, 30.0], "elements": "Si Si Si O O Si O Si O O O O O Si O Si O Si O O O Si O O Si O O O O O Si Si Si O Si Si O Si O O O O Si O Si O O O O O Si Si O O O Si Si O O O Si O O Si O O O O O O O O O O Hf O Hf Hf Hf O O Hf O O O O O O Hf Hf O Hf Hf O O Hf Hf O O Hf Hf Hf O O O Hf O Hf O Hf Hf O O O O O Hf O O Hf O O O O O O O O O O Hf O O O O O Hf O O Hf O O O Hf Nb Nb O In O O O O O O In O Nb O O O O In Nb O O O In O", "tags": "011111111000010101011101111100100011001111100111110000000001000010010111211122221121122112212122121221212111221211121122111121211211222121222221111111111111111111111111", "positions_angstrom": [[6.223, 4.49, 6.773], [6.056, 4.34, 9.861], [8.375, 2.646, 10.586], [0.072, 1.009, 13.322], [9.011, 6.965, 13.198], [1.687, 5.651, 10.914], [0.904, 5.072, 9.601], [6.898, 3.548, 16.403], [7.862, 4.826, 16.003], [4.187, 0.811, 6.122], [7.568, 8.087, 6.224], [6.368, 3.982, 8.301], [7.666, 4.291, 6.025], [4.814, 9.863, 11.72], [9.73, 7.758, 7.705], [0.082, 9.967, 12.854], [4.166, 2.169, 8.317], [7.588, 0.331, 12.434], [9.373, 4.705, 7.96], [8.246, 1.776, 11.924], [8.917, 9.545, 12.458], [8.914, 9.782, 16.948], [4.89, 8.663, 6.578], [7.558, 2.142, 16.014], [8.766, 7.862, 11.917], [5.722, 5.895, 10.122], [7.437, 7.572, 11.132], [7.1, 10.365, 10.914], [3.679, 10.112, 8.416], [10.27, 10.38, 7.433], [7.512, 0.201, 9.4], [9.988, 9.17, 8.447], [6.169, 7.696, 7.033], [6.127, 0.39, 8.598], [6.131, 7.454, 10.196], [3.696, 3.725, 11.548], [9.416, 6.224, 5.676], [9.2, 7.764, 6.17], [9.887, 3.238, 10.388], [3.204, 5.174, 10.983], [9.133, 5.74, 18.477], [9.964, 7.802, 10.829], [0.918, 8.52, 10.588], [8.571, 9.499, 9.124], [10.389, 3.931, 8.972], [5.091, 8.492, 10.867], [8.213, 1.662, 9.31], [7.428, 3.935, 10.627], [1.886, 7.285, 10.936], [5.984, 6.545, 13.532], [9.216, 4.729, 6.329], [3.746, 9.859, 6.796], [6.428, 7.874, 8.657], [5.076, 3.48, 6.168], [2.205, 9.547, 6.255], [0.645, 10.102, 6.1], [0.906, 2.618, 6.43], [0.977, 9.071, 9.067], [0.717, 1.18, 5.628], [4.905, 3.396, 10.494], [3.995, 2.358, 6.696], [5.842, 6.102, 6.735], [2.51, 2.918, 6.304], [4.596, 0.791, 9.079], [4.509, 0.619, 10.687], [0.59, 2.769, 8.05], [10.373, 3.712, 5.753], [0.87, 9.9, 11.438], [10.183, 8.895, 5.404], [9.738, 0.13, 15.888], [0.688, 8.77, 13.717], [2.282, 2.851, 11.481], [9.222, 4.169, 22.688], [3.389, 7.71, 20.272], [9.102, 9.973, 20.276], [3.49, 9.61, 12.553], [0.474, 0.034, 22.981], [5.722, 7.943, 24.078], [2.218, 2.696, 24.08], [5.722, 9.416, 22.688], [3.704, 0.244, 20.853], [9.479, 6.444, 20.325], [5.722, 1.444, 22.495], [8.289, 8.134, 20.293], [2.2, -0.163, 18.582], [3.97, 1.4, 24.453], [0.472, 1.404, 24.453], [9.734, 3.414, 13.695], [2.972, 2.66, 20.797], [9.222, 2.698, 24.08], [2.224, 9.419, 22.694], [5.521, 8.397, 17.315], [5.719, 2.695, 24.079], [9.449, 8.238, 17.047], [0.472, 6.652, 24.453], [9.225, 7.947, 24.082], [2.155, 9.348, 20.198], [2.222, 1.447, 22.494], [5.978, 10.323, 12.918], [3.972, 0.033, 22.979], [3.97, 5.281, 22.973], [3.212, 0.514, 16.996], [5.725, 6.693, 22.491], [2.573, 4.685, 15.941], [7.468, 1.4, 24.451], [6.188, 0.255, 15.172], [2.181, -0.146, 15.566], [2.23, 6.152, 19.957], [7.473, 6.65, 24.446], [0.471, 5.286, 22.977], [6.333, 7.389, 20.505], [0.468, 3.847, 24.506], [4.267, 3.751, 13.027], [7.397, 0.274, 20.822], [5.696, 4.0, 15.37], [3.971, 3.841, 24.501], [9.439, 1.932, 15.13], [0.487, -0.112, 20.898], [9.228, 1.449, 22.496], [2.223, 7.945, 24.08], [1.374, 5.948, 17.996], [4.693, 2.522, 19.812], [2.253, 7.134, 14.975], [3.544, 5.154, 18.357], [7.47, 3.842, 24.502], [5.063, 0.017, 17.694], [9.224, 9.419, 22.693], [-0.184, 5.937, 15.676], [3.486, 8.034, 17.503], [5.721, 4.166, 22.688], [1.472, 3.726, 17.463], [4.642, 1.394, 15.353], [3.974, 6.648, 24.446], [2.221, 6.696, 22.493], [9.233, 6.698, 22.494], [0.685, 7.741, 20.028], [7.471, 5.281, 22.975], [0.544, 5.298, 20.87], [2.219, 4.169, 22.691], [7.472, 0.031, 22.98], [3.974, 9.09, 24.505], [7.471, 9.091, 24.505], [0.474, 9.095, 24.51], [5.15, 4.508, 19.172], [6.18, 5.952, 15.121], [8.965, 6.426, 16.774], [7.309, 9.75, 16.612], [0.445, 6.626, 13.826], [5.001, 9.118, 15.427], [-0.058, 2.915, 16.574], [0.944, 5.154, 12.328], [1.792, 2.809, 14.18], [6.37, 3.62, 17.905], [3.746, 4.762, 20.855], [5.539, 0.483, 19.743], [2.859, 2.435, 17.055], [2.759, 6.476, 16.689], [7.536, 5.692, 20.859], [5.946, 8.916, 19.305], [7.154, 7.202, 16.325], [5.843, 6.406, 18.918], [2.978, 9.006, 14.357], [0.784, 2.936, 12.762], [4.7, 6.417, 16.155], [1.735, 3.147, 19.471], [7.851, 0.698, 14.038], [3.741, 3.197, 14.914], [9.103, -0.086, 18.43]]}, "run_times": ["melt and quench of 2 cells with the learned potential PET-MAD, 64 runs (168 atoms): 4,223 to 6,777 s each on 4 vCPUs (AMD EPYC).", "r²SCAN relaxation, 127 runs (168 atoms): 143 to 1,041 s each on 16 vCPUs (AMD EPYC, Intel Xeon).", "HSE06 single point, 4 runs (168 atoms): 606 to 761 s each on 16 vCPUs (AMD EPYC, Intel Xeon)."]}